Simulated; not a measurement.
{"formula": "NaNi(SO4)F·2H2O", "space_group": "P2_1/m", "property": "lattice thermal conductivity", "of": {"temperature_K": 600}, "method": {"name": "the phonons' Boltzmann equation with three-phonon, four-phonon and isotope scattering but none by spins, and wave-like tunnelling between branches, on forces from r²SCAN+U", "program": "The DFT code, phono3py 4.13 and FourPhonon 1.3, with our own scripts for the force constants", "known_error": "In our tests near 300 K, some in PBEsol, crystals that were too anharmonic for this method or had imaginary modes came out at 0.3 to 4 times the measured value."}, "notes": ["The crystal is taken as perfectly ordered, and any mixing of its elements on one kind of site, as in a solid solution, would usually lower the conductivity, and greatly if their masses differ widely.", "The forces are those of the antiferromagnetic state that was calculated, at 0 K. Heat that the spins carry is left out, and so is their scattering of phonons. That scattering would lower the lattice's part, above all where the spins are disordered. In our test at 300 K, MnF₂, MnO and MnTe, and NiO and Fe₂O₃ with a U, came out at 0.7 to 1.4 times their measured conductivities, but Cr₂O₃ at 3.4 times.", "An element's sites are numbered in the order in which the structure lists them.", "Wavevectors q are in the reciprocal axes of the conventional cell.", "The remaining notes are on the crystal's structure and ground state.", "In our tests on oxides of divalent Mn or Ni, the gap in r²SCAN with a U was mostly too narrow, by up to 1.8 eV.", "r²SCAN+U can choose the wrong magnetic order, or give one to a crystal that really has none."], "caution": "Some of these results are doubtful; see the notes after them.", "structure": {"cell": {"a": 5.662, "b": 7.239, "c": 7.125, "beta": 114.01}, "sites": [["Na", "2e", 0.3818, 0.25, 0.8109], ["Ni", "2a", 0, 0, 0], ["H", "4f", 0.2922, 0.5915, 0.375], ["H", "4f", 0.42, 0.0722, 0.3058], ["S", "2e", 0.8546, 0.25, 0.304], ["O", "2e", 0.1214, 0.25, 0.4551], ["O", "2e", 0.6715, 0.25, 0.4089], ["O", "4f", 0.2062, 0.5827, 0.8296], ["O", "4f", 0.3288, 0.5454, 0.2609], ["F", "2e", 0.1352, 0.25, 0.9867]], "relaxed_in": "r²SCAN+U (U = 2.4 eV on Ni)", "starting_structure": "a calculated one from the Materials Project"}, "values": {"conductivity_W_per_m_K": null}, "ground_state": {"method": "r²SCAN+U", "program": "dft", "energy_above_hull_meV_per_atom": 0, "magnetic_order": "antiferromagnetic"}, "notes_on_the_results": {"notes": ["The conductivity isn't settled, since the calculation gives its phonons a mean width of 30.3% of their frequencies, counting none as over 100%, which is too wide for the method, whose limit is 8%. That width may be the method's error, since the crystal has stiff bonds, with phonons up to 3621 cm⁻¹, and where such bonds swing, as in a molecular ion, this method can overstate four-phonon scattering. Without four-phonon scattering, whose calculated rates are unsure once they are so high, the mean width would be 7.4%. The fitted force constants give no imaginary phonon.", "The solution itself came to 1.46 W/(m K), as a mean over directions. That and the figures below may be far off, and count as no values. In our tests, crystals that were too anharmonic mostly came out at 0.4 to 0.9 times their measured conductivities, but CuI at 4 times. The force constants were fitted to the forces in 70 randomly displaced supercells, with Born charges found by perturbation theory with PBEsol+U, on the crystal as relaxed in that, with a U of 6.2 eV on Ni.", "By direction, the solution came to 1.32 W/(m K) along a, 1.64 along b and 1.53 along c, and its principal values are 1.17, 1.56 and 1.64. The lowest lies 15° from the normal to b and c.", "The heat capacity is 3.36 MJ/(m³ K). In displacements as large as classical thermal motion's, the cubic forces are 23% of the harmonic ones. The strongest bonds set that figure, which says little of a loosely held atom. Over all the modes, most of which carry little heat, the phonons' widths are on average 30.3% of their frequencies, and would be 7.4% without four-phonon scattering. Four-phonon collisions make 44% of the scattering of those that carry the heat.", "Half of the heat is carried by phonons below 56 cm⁻¹, and nine tenths below 326, in a spectrum that reaches 3621 and whose widest gap runs from 1704 to 3444. Half is carried by free paths of over 1.2 nm, in modes that hold 0.73% of the heat capacity. Half is carried by phonons that are faster than 2.4 km/s, and half by those that live longer than 0.61 ps. These medians follow whichever modes still carry the heat, so more scattering can raise them.", "By frequency, in steps of 100 cm⁻¹ from zero, the shares of the heat are 65, 14, 11, 4, 2 and 0%, with 5% above 600. By branch, counted from the lowest at each wavevector, the first 6 carry 21, 28, 9, 3, 3 and 2%, and the other 78 together 35%.", "These are the 8 modes with the largest shares of the heat on this mesh of 175 wavevectors, each with its number of equivalent wavevectors, its frequency, speed and lifetime, and their joint share: branch 2 at q = (0, 0, 1/5), ×2, 29 cm⁻¹, 2.8 km/s, 5.0 ps, 5.2%; branch 1 at q = (1/7, 0, −1/7), ×2, 24 cm⁻¹, 2.6 km/s, 6.0 ps, 5.1%; branch 3 at q = (1/7, 0, 2/35), ×2, 47 cm⁻¹, 4.0 km/s, 2.3 ps, 5.0%; branch 2 at q = (1/7, 0, 2/35), ×2, 33 cm⁻¹, 3.0 km/s, 3.8 ps, 4.6%; branch 1 at q = (0, 0, 1/5), ×2, 26 cm⁻¹, 2.7 km/s, 4.0 ps, 3.9%; branch 2 at q = (1/7, 1/5, 2/35), ×4, 44 cm⁻¹, 3.0 km/s, 1.5 ps, 3.0%; branch 2 at q = (1/7, 0, −1/7), ×2, 29 cm⁻¹, 3.0 km/s, 2.1 ps, 2.4%; branch 2 at q = (0, 1/5, 0), ×2, 32 cm⁻¹, 3.4 km/s, 1.4 ps, 2.2%. The modes nearest Γ also stand for the longer waves that the mesh misses, so their shares, and those of the lowest frequencies, depend on the mesh. The four-phonon rates are sampled at random, so the lifetime and share of a mode that is scattered mostly that way can be far off.", "It would be 29% higher without four-phonon scattering, the same with one isotope of each element, and the same by relaxation times. Tunnelling between modes gives 83% of it, or 1.2 W/(m K), which is left out of the shares of the heat above. Our own correction for the longest sound waves, which phono3py's mesh samples poorly, gives 3% of the conductivity. In grains of 100 nm, whose walls scatter every phonon, it is 1.44 W/(m K), or 99% as much. That includes 1.2 W/(m K) of tunnelling, which was calculated again with the walls' scattering added to the modes' widths. Of the heat in those grains, tunnelling aside, half is carried below 63 cm⁻¹ and nine tenths below 336, and the lowest three branches carry 55%. With tunnelling, the conductivity within such a grain is 1.31 W/(m K) along a, 1.64 along b and 1.51 along c. Tunnelling isn't calculated again for the mean values without four-phonon scattering and with one isotope of each element, but is held at 1.2 W/(m K).", "By the fitted force constants, the lowest optical mode at Γ is 63 cm⁻¹, with 70% of its kinetic energy on O (42% on O3 and 15% on O1) and 27% on Na; and the lowest mode of the waves that double the cell, at q = (1/2, 0, 0), is 46 cm⁻¹, with 63% of its kinetic energy on O (39% on O3 and 12% on O1) and 35% on Na. A mode can be low because its atoms are heavy, so these shares needn't show which atom is held most loosely.", "At 600 K its phonons are strongly damped. Heat then also shifts their frequencies, which is left out, and can change the value by a third or more. The widths and the four-phonon share may be too high, and the conductivity too low, since the crystal has stiff bonds, with phonons up to 3621 cm⁻¹, and where such bonds swing, as in a molecular ion, this method can overstate four-phonon scattering. Hydrogen's zero-point motion is large, and its effect on the force constants is left out. In our test, r²SCAN gave LiH 1.5 times its measured conductivity, and NaH 3 times a pressed pellet's.", "A separate calculation of its harmonic spectrum, by frozen waves, found no imaginary mode at its own wavevectors."]}, "run_times": {"this_property": ["Drawing of randomly displaced supercells: 4 s on 4 vCPUs (AMD EPYC).", "r²SCAN+U single point, 74 runs (spin-polarised): from 10 s (84 atoms, 4 k-points) to 53 s (140 atoms, 2×2×2 k-mesh) on 16 vCPUs, summing to 32 min.", "PBEsol+U single point, 2 runs (28 atoms, spin-polarised): 8 s (40 k-points) and 24 s (160 k-points) on 16 vCPUs (AMD EPYC).", "PBEsol+U relaxation (28 atoms, 40 k-points, spin-polarised, 8 steps): 23 s on 16 vCPUs (AMD EPYC).", "PBEsol+U single point with band energies, 2 runs (28 atoms, 160 k-points, spin-polarised): 30 s (bands at 44 k-points) and 34 s (bands at 103 k-points) on 16 vCPUs (AMD EPYC).", "PBEsol+U DFPT permittivity and Born charges with their ground state (28 atoms, 40 k-points, further k-points of its own for the field's response, spin-polarised): 49 s on 16 vCPUs (AMD EPYC).", "phono3py and FourPhonon, phonon Boltzmann transport with three-phonon scattering and randomly sampled four-phonon processes, after a fit of force constants to given forces (28 atoms, 175 three-phonon q-points): 7.8 min on 16 vCPUs (AMD EPYC).", "Together these used 11 vCPU-hours."]}}